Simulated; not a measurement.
{"material": "amorphous Ta₇₆Mo₁₉Ni₅", "nominal_atomic_percent": {"Mo": 19.0, "Ni": 5.0, "Ta": 76.0}, "how_its_cells_were_made": "The learned potential PET-MAD-S 1.6 cooled 6 melts of about 100 atoms (starting temperature 2700 to 3100 K) at 21 to 72 K/ps, with its pressure corrected to DFT's, to 45% of their starting temperature, and then to 300 K in a few ps. VASP, in r²SCAN at one k-point, without spin, then relaxed each glass's atoms and volume at 0 K. So fast a quench leaves more disorder than a real glass has, and the composition may really crystallise or unmix.", "cell": "Number 5 of 6. One cell's values scatter about the glass's.", "atoms_in_the_cell": {"Mo": 19, "Ni": 5, "Ta": 76}, "structure": {"method": "A learned potential's quench, relaxed in r²SCAN by VASP.", "cubic_cell_side_angstrom": 12.099, "positions_angstrom": {"Mo": [[0.07, 10.0, 3.68], [2.43, 3.41, 8.4], [9.0, 7.03, 7.52], [3.87, 8.79, 6.52], [6.35, 6.89, 2.89], [6.36, 11.8, 4.18], [7.12, 5.85, 9.51], [10.84, 8.99, 8.86], [0.31, 5.7, 11.76], [11.59, 0.76, 5.56], [4.53, 1.96, 7.57], [10.68, 3.2, 3.97], [3.46, 7.05, 2.56], [4.6, 11.54, 1.9], [2.55, 0.87, 9.72], [5.88, 9.99, 8.63], [9.01, 10.08, 0.32], [2.1, 0.07, 0.22], [6.36, 9.51, 5.59]], "Ni": [[5.46, 3.45, 0.66], [11.93, 5.6, 4.31], [9.73, 5.33, 0.45], [7.38, 4.87, 1.52], [10.66, 10.62, 10.52]], "Ta": [[2.23, 9.59, 1.68], [9.93, 8.97, 2.42], [0.24, 4.67, 9.1], [7.85, 12.05, 1.94], [2.23, 5.99, 7.12], [3.91, 1.11, 4.25], [11.6, 6.63, 7.17], [11.25, 9.83, 6.22], [9.48, 4.38, 8.43], [4.76, 5.14, 8.02], [6.3, 7.57, 7.62], [7.79, 7.43, 0.37], [1.63, 2.93, 11.16], [7.94, 7.44, 4.95], [1.14, 2.34, 4.05], [3.46, 3.72, 5.75], [10.77, 3.35, 11.21], [1.66, 7.96, 4.7], [0.46, 7.18, 2.12], [3.09, 2.35, 1.96], [10.96, 8.21, 11.88], [4.63, 6.54, 5.15], [4.9, 4.5, 3.1], [2.14, 5.16, 3.84], [6.53, 10.51, 11.74], [11.88, 10.83, 0.83], [3.2, 10.89, 8.33], [8.34, 11.31, 9.76], [8.24, 8.56, 9.88], [1.24, 9.92, 10.44], [0.5, 11.46, 8.07], [3.91, 10.33, 11.11], [4.5, 1.04, 11.99], [4.97, 8.71, 1.15], [2.99, 5.46, 10.19], [1.3, 8.81, 7.54], [5.22, 5.88, 0.37], [7.38, 0.2, 7.02], [7.8, 4.2, 3.97], [5.55, 7.88, 10.59], [0.27, 3.78, 6.27], [9.77, 0.68, 0.05], [7.0, 5.04, 6.47], [1.77, 11.96, 2.89], [10.7, 0.18, 2.98], [10.02, 11.99, 7.58], [2.11, 1.29, 6.68], [5.63, 0.37, 9.51], [8.46, 9.58, 7.22], [10.0, 6.29, 10.17], [9.61, 6.08, 2.72], [7.11, 9.41, 2.64], [11.87, 2.11, 8.39], [7.17, 1.55, 11.68], [6.8, 3.01, 8.5], [9.07, 1.77, 9.44], [3.42, 8.09, 9.05], [2.63, 7.62, 11.92], [0.75, 7.22, 9.71], [7.9, 4.16, 11.17], [4.79, 11.6, 6.32], [1.97, 10.85, 5.55], [4.23, 9.68, 3.89], [8.56, 1.34, 4.31], [10.79, 7.77, 4.69], [6.19, 2.05, 2.53], [11.94, 0.6, 10.62], [0.1, 1.71, 1.24], [9.21, 2.88, 1.76], [8.95, 10.6, 4.64], [4.66, 3.27, 10.37], [2.66, 4.94, 0.96], [6.18, 2.42, 5.45], [9.75, 5.24, 5.58], [12.0, 4.33, 1.85], [9.15, 2.6, 6.53]]}}, "density": {"method": "The volume that VASP's r²SCAN gave after the learned potential's quench.", "known_error": "Against 31 measured amorphous metals it was 3% high on average, and its root-mean-square error in a change was 9%.", "g_per_cm3": 14.9}, "resistivity": {"method": "Calculated by the Kubo–Greenwood formula, in r²SCAN without spin, by our plane-wave PAW DFT code, at 500 eV on a shifted 3×3×3 mesh. The formula's delta function is broadened to a half-width of 0.1 eV at 1/e of its height. The conductivity is averaged over the axes. The structure is VASP's relaxed one, with no thermal motion, so the temperature enters only by the Fermi function. Spin–orbit coupling, localisation beyond the cell, and a real sample's impurities, voids and surfaces are left out.", "known_error": "It narrowly missed our bar on 93 measured amorphous metals with under 40% of Mn, Fe and Co. It was about 10% low on average, and the root-mean-square error of the logarithm was 26% (32% among films), against 53% for one constant. By a split made afterwards, the 71 that are based on transition metals give 21% against 28%, with 83% of clearly different pairs in the right order, where our bar is 85%. All ten that measure over 300 µΩ cm came out at 0.4 to 0.7 of that. Only one of the 93 held nitrogen, and none was a boride or phosphide of an early transition metal.", "cautions": ["Some of these results are doubtful; see the notes after them."], "at_300_k_microohm_cm": 146.0, "at_other_broadenings_microohm_cm": {"0.05 eV": 156.0, "0.2 eV": 141.0, "0.4 eV": 135.0}, "notes_on_the_results": {"cautions": ["In this cell, the program found no broadening at which the conductivity is level at 300 K.", "Among the checked alloys that were calculated at 100 to 200 µΩ cm, one constant did as well as this method (22%), so a small difference from another such alloy may not be real."]}}, "density_of_states": {"method": "Our sums over the same levels, in r²SCAN without spin, by our plane-wave PAW DFT code, each broadened by exp(−x²/s²) with s = 0.15 eV, and counting both spins.", "known_error": "It wasn't checked against measurements. A measured Sommerfeld coefficient is larger than the bare one, by the electrons' coupling to vibrations and spins.", "at_the_fermi_level_per_ev_and_atom": 0.82}, "run_times": ["r²SCAN ground state and Kubo–Greenwood sums in our DFT code (100 atoms): 469 s on 16 vCPUs (AMD EPYC)."]}